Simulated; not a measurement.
{"formula": "MoCr2MnAl2", "space_group": "P4mm", "property": "pair of antisites", "of": {"defect": "Mn and Mo on each other's sites", "charge": 0}, "method": {"name": "r²SCAN supercell, relaxed in a fixed cell", "program": "dft", "known_error": "It wasn't checked against measurement; in our tests larger cells changed it by up to 0.52 eV, and may change it by more where the two atoms aren't neighbours or leave their sites."}, "notes": ["An element's sites are numbered in the order in which the structure lists them.", "The remaining notes are on the crystal's structure and ground state.", "r²SCAN puts the magnetic metals Cr, Fe and Co too low in energy beside many of their compounds, so one that has been made can seem unstable, most of all where that element is among its competing phases.", "r²SCAN can give a metal moments that are too large, or that the real one lacks, and can choose the wrong order.", "r²SCAN's large moments on Cr made several metals' volumes over 5% too large in our tests."], "caution": "Some of these results are doubtful; see the notes after them.", "structure": {"cell": {"a": 3.082, "c": 8.826}, "sites": [["Mo", "1a", 0, 0, 0], ["Cr", "1a", 0, 0, 0.3576], ["Cr", "1b", 0.5, 0.5, 0.5041], ["Mn", "1b", 0.5, 0.5, 0.8421], ["Al", "1a", 0, 0, 0.6786], ["Al", "1b", 0.5, 0.5, 0.1768]], "relaxed_in": "r²SCAN", "starting_structure": "a calculated one, made by putting other elements into a structure from the Materials Project or the Crystallography Open Database and relaxing it with the learned potential PET-OMat"}, "values": {"energy_to_exchange_two_nearby_atoms_eV": -0.51}, "ground_state": {"method": "r²SCAN", "program": "dft", "energy_above_hull_meV_per_atom": 104, "magnetic_order": "ferrimagnetic"}, "notes_on_the_results": {"notes": ["Two nearby atoms of unlike elements, from among Al, Cr, Mn and Mo, were exchanged in a ferrimagnetic supercell of 60 atoms that repeats every 9.7 Å, and all atoms were relaxed in the fixed cell.", "The cheapest pair is Mn–Mo (2.59 Å), whose exchange takes −0.51 eV. Since that is below zero, the crystal is lower with some atoms exchanged than in this order.", "The mean distance to the atoms that were nearest to each site goes from 2.60 to 2.64 Å with Mo on Mn's site (1 Mn, 3 Mo and 4 Al) and from 2.66 to 2.67 Å with Mn on Mo's site (1 Mo, 3 Mn and 5 Al, which end at 2.61 to 2.90 Å).", "The exchanged atoms' moments: Mo +0.3 μB, against −0.8 on its own site; Mn −3.3 μB, against +2.7 on its own site. Each is counted in a sphere whose size follows the atom's shortest bond, so part of a change can come from that. It changes the crystal's net moment by −1.24 μB.", "A learned potential (PET-OMat) gave DFT its first guesses, and found no other low minimum by pushing the atoms around this pair, leaving aside any in which it goes back. Also relaxed: Cr2–Mo (4.95 Å), 0.17 eV higher; Cr2–Mo (4.89 Å), 0.18 eV higher; Cr1–Mo (3.16 Å), 0.38 eV higher; Al2–Mo (2.68 Å), 0.52 eV higher; Cr1–Mn (5.04 Å), 0.58 eV higher; Cr1–Mn (4.80 Å), 0.58 eV higher; Cr2–Mn (2.98 Å), 0.64 eV higher; Al1–Mo (2.84 Å), 0.89 eV higher; Al1–Cr1 (2.83 Å), 0.98 eV higher; Al1–Cr2 (2.67 Å), 1.17 eV higher; Al2–Cr1 (2.70 Å), 1.25 eV higher; Al2–Cr2 (2.89 Å), 1.37 eV higher. That comparison is only on the relaxation's coarser k-points. Further pairs were relaxed only with that potential, which puts Al2–Mn (2.95 Å) and Al1–Mn (2.61 Å) higher, though it can misrank them."]}, "run_times": {"this_property": ["The learned potential PET-OMat, relaxations of a supercell with an antisite pair (60 atoms, 15 defect positions): 19 s on 16 vCPUs (Intel Xeon).", "r²SCAN relaxation in a fixed cell, 17 runs (60 atoms, 3×3×3 k-mesh, spin-polarised): from 2.2 min (5 steps) to 5.6 min (7 steps) on 16 vCPUs, summing to 53 min.", "r²SCAN single point, 23 runs (spin-polarised): from 59 s (6 atoms, 1,800 k-points) to 7.1 min (60 atoms, 180 k-points) on 16 vCPUs, summing to 45 min.", "r²SCAN single point (6 atoms, 270 k-points, spin-polarised): 36 s on 4 vCPUs (Intel Xeon).", "Together these used 26 vCPU-hours.", "Its runs, timed or not, include those on the perfect crystal."]}}